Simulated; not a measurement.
{"formula": "C32H22CuN8O4S4", "space_group": "P1", "property": "refractive index and optical absorption", "method": {"name": "r²SCAN+rVV10 by independent particles, moved to HSE06's gap, without excitons, local fields, phonons or spin–orbit coupling", "program": "dft", "known_error": "We have no test on magnets, and in our tests on 54 other crystals with direct gaps over 1.2 eV, it missed the refractive index measured below the gap by 3% on average."}, "notes": ["The onsets share the error of HSE06's gap. In our tests on nine magnetic oxides of copper, HSE06's gap was always wider than the measured one, by 1.4 eV on average.", "The remaining notes are on the crystal's structure and ground state.", "Without a U, the gap in r²SCAN+rVV10 of a compound with moments on an open d shell can be several times too narrow.", "r²SCAN+rVV10 can choose the wrong magnetic order, or give one to a crystal that really has none."], "caution": "Some of these results are doubtful; see the notes after them.", "values": {"refractive_index_at_long_wavelengths": 1.96, "electronic_permittivity": 3.85, "refractive_index_at_589_nm": 2.07, "refractive_index_at_589_nm_by_polarisation": {"perpendicular to the bc plane": 1.76, "nearly perpendicular to the ab plane": 2.12, "at 8° from b": 2.29}, "birefringence_at_long_wavelengths": 0.425, "birefringence_at_589_nm": 0.532, "abbe_number": null, "onset_of_direct_absorption_at_1_per_μm_eV": 1.7, "onset_above_band_gap_eV": 0.03, "onset_of_direct_absorption_at_10_per_μm_eV": 2.87, "direct_absorption_at_589_nm_per_μm": 1.3, "efficiency_of_an_ideal_solar_cell_0.5_μm_thick_by_direct_absorption_percent": 20.0}, "structure": {"cell": {"a": 6.695, "b": 10.437, "c": 11.798, "alpha": 74.71, "beta": 87.37, "gamma": 77.87}, "sites": [["Cu", "1a", 0.0033, -0.0003, 0.0001], ["C", "1a", 0.1065, 0.752, 0.2189], ["C", "1a", 0.1109, 0.691, 0.1279], ["C", "1a", 0.1426, 0.6697, 0.3344], ["C", "1a", 0.1557, 0.5483, 0.151], ["C", "1a", 0.207, 0.672, 0.6943], ["C", "1a", 0.2773, 0.1398, 0.3934], ["C", "1a", 0.296, 0.4322, 0.6957], ["C", "1a", 0.298, 0.2454, 0.4402], ["C", "1a", 0.3264, 0.4931, 0.8714], ["C", "1a", 0.3629, 0.297, 0.7518], ["C", "1a", 0.3904, 0.3591, 0.931], ["C", "1a", 0.3809, 0.7441, 0.6559], ["C", "1a", 0.401, 0.8512, 0.7014], ["C", "1a", 0.4111, 0.2592, 0.8708], ["C", "1a", 0.4153, 0.1047, 0.3097], ["C", "1a", 0.4575, 0.3107, 0.4046], ["C", "1a", 0.5201, 0.7051, 0.5733], ["C", "1a", 0.5534, 0.9234, 0.6612], ["C", "1a", 0.5721, 0.1735, 0.2762], ["C", "1a", 0.5906, 0.7596, 0.1072], ["C", "1a", 0.6099, 0.6612, 0.0455], ["C", "1a", 0.6222, 0.7275, 0.2276], ["C", "1a", 0.6769, 0.7732, 0.535], ["C", "1a", 0.6631, 0.5264, 0.1074], ["C", "1a", 0.6756, 0.5917, 0.2884], ["C", "1a", 0.6873, 0.8836, 0.5779], ["C", "1a", 0.6969, 0.4908, 0.2286], ["C", "1a", 0.7659, 0.3439, 0.293], ["C", "1a", 0.8449, 0.4497, 0.8406], ["C", "1a", 0.8377, 0.3209, 0.663], ["C", "1a", 0.8899, 0.3068, 0.8676], ["C", "1a", 0.8854, 0.2428, 0.7791], ["O", "1a", 0.4987, 0.9279, 0.9368], ["O", "1a", 0.5464, 0.9885, 0.0936], ["O", "1a", 0.8121, 0.0806, 0.5357], ["O", "1a", 0.9973, 0.9048, 0.4897], ["N", "1a", 0.1715, 0.6003, 0.4293], ["N", "1a", 0.1946, 0.4308, 0.1689], ["N", "1a", 0.2802, 0.5271, 0.7557], ["N", "1a", 0.5417, 0.9015, 0.0415], ["N", "1a", 0.5916, 0.2734, 0.3248], ["N", "1a", 0.7975, 0.3844, 0.567], ["N", "1a", 0.8069, 0.5677, 0.8177], ["N", "1a", 0.8431, 0.9615, 0.5317], ["H", "1a", 0.1059, 0.7175, 0.7544], ["H", "1a", 0.1184, 0.6743, 0.6184], ["H", "1a", 0.1552, 0.0851, 0.4216], ["H", "1a", 0.1897, 0.2784, 0.5029], ["H", "1a", 0.2505, 0.4701, 0.604], ["H", "1a", 0.3043, 0.5767, 0.9122], ["H", "1a", 0.2972, 0.8794, 0.7681], ["H", "1a", 0.3746, 0.2219, 0.7025], ["H", "1a", 0.4006, 0.026, 0.2685], ["H", "1a", 0.4188, 0.3335, 0.0246], ["H", "1a", 0.4622, 0.1535, 0.9163], ["H", "1a", 0.4848, 0.3926, 0.4379], ["H", "1a", 0.5059, 0.6209, 0.5389], ["H", "1a", 0.5734, 1.0062, 0.6959], ["H", "1a", 0.592, 0.691, 0.951], ["H", "1a", 0.6087, 0.8077, 0.2715], ["H", "1a", 0.6845, 0.1509, 0.2114], ["H", "1a", 0.687, 0.4476, 0.0611], ["H", "1a", 0.7078, 0.563, 0.382], ["H", "1a", 0.7886, 0.7438, 0.4723], ["H", "1a", 0.8428, 0.3339, 0.3752], ["H", "1a", 0.8681, 0.29, 0.2384], ["S", "1a", 0.0597, 0.9259, 0.1972], ["S", "1a", 0.0653, 0.7837, 0.984], ["S", "1a", 0.9501, 0.217, 0.0112], ["S", "1a", 0.9322, 0.0689, 0.805]], "relaxed_in": "r²SCAN+rVV10", "starting_structure": "a measured one from the Crystallography Open Database"}, "ground_state": {"method": "r²SCAN+rVV10", "program": "dft", "energy_above_hull_meV_per_atom": 365, "magnetic_order": "ferromagnetic", "kind_of_order_is_decided_in_this_method": false}, "notes_on_the_results": {"notes": ["Every transition is moved up by 0.92 eV, which makes the least direct gap 1.70 eV, as in HSE06. The band gap in HSE06 is 1.67 eV, and without phonons nothing is absorbed between the two.", "The transition across r²SCAN+rVV10's least direct gap, at Γ, is weak: its Kane energy 2|p|²/m is 0.08 eV, as a mean over polarisations. The first transition at that point whose mean Kane energy is 1 eV or more lies 2.58 eV higher.", "Some polarisation reaches 1 per μm at 1.70 eV, but from 2.20 to 2.39 eV none does, and only at 2.77 eV do they all. The first polarisation lies at 6° from c and the last nearly perpendicular to the bc plane, 89° apart. In between, the strongest absorption falls back to 0.26 per μm, at 2.32 eV.", "Up to 9 eV, the mean ε₂, smoothed by 0.1 eV, has 8 peaks, of which the lowest in energy and the most prominent are 0.61 at 1.8 eV, 4.1 at 4.5 eV, 3.6 at 5.7 eV and 4.7 at 6.5 eV.", "Light of 589 nm lies above the direct gap, so the index there is the real part of a complex one, which we haven't tested and which can change fast with the wavelength. The mean index rises by 0.2941 from 656 to 486 nm, for an Abbe number of 3.6, which doesn't count, since the crystal absorbs at or near those wavelengths.", "Sunlight (AM1.5G) offers 23.5 mA/cm² above the band gap of 1.67 eV, of which a film 500 nm thick on a mirror, with no reflection at its front, absorbs 16.0. With only the radiative loss of a perfect absorber with that gap, a film's efficiency would be 20.0%. That is as uncertain as the absorption near the edge.", "The shift exceeds the gap that it corrects, so the strength of the absorption near the edge is uncertain. Where that absorption is strong, the index is uncertain too, even at long wavelengths. In a magnet one shift for all transitions is crude, and those within an ion's own shell, which colour many such crystals, are missing. Local fields, which are strong in a molecule or a molecular ion, would lower the index most along its bonds, and can halve the birefringence, though they hardly changed a carbonate's.", "A weaker band lies below the main absorption, and the onset at 1 per μm may be either's.", "The remaining notes are on the crystal's structure and ground state.", "Its volume ends 6% smaller than in the measured structure from which it began. The calculation leaves out thermal and zero-point expansion.", "The magnetic order is undecided, since the lowest states are too close to rank with confidence.", "The gap depends on the order: in r²SCAN+rVV10 and on the same k-points, another state, with opposed spins and no net moment, has a gap that is 0.08 eV wider."]}, "run_times": {"this_property": ["HSE06 single point with band energies (71 atoms, 12 k-points, bands at 7 k-points, spin-polarised): 5.3 min on 32 vCPUs (Intel Xeon).", "r²SCAN+rVV10 single point with independent-particle optics (71 atoms, 72 k-points, 310 bands, k·p interpolation between the k-points, spin-polarised): 8.1 min on 16 vCPUs (AMD EPYC).", "r²SCAN+rVV10 single point with independent-particle optics (71 atoms, 72 k-points, 1 k-point for the optics, 86 empty bands, spin-polarised): 5.7 min on 16 vCPUs (AMD EPYC).", "Together these used 6.5 vCPU-hours."]}}